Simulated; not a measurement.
{"formula": "Ca2IrCu", "space_group": "P4/mmm", "property": "Mössbauer parameters", "of": {"nucleus": "193Ir"}, "method": {"name": "r²SCAN", "program": "dft", "known_error": "These runs use's own PAW data, which differ from the ground state's."}, "notes": ["Spin–orbit coupling is left out, which can move the gradients at and beside Ir. In our tests it moved some heavy elements' by next to nothing, and Bi's in Bi₂Se₃ by over half."], "values": {"sites": {"Ir": {"isomer_shift_mm_per_s": 1.25, "quadrupole_splitting_mm_per_s": 2.06, "Vzz_1e21_V_per_m2": 13.4, "asymmetry": 0, "Vzz_axis": "along c"}}}, "structure": {"cell": {"a": 3.386, "c": 7.224}, "sites": [["Ca", "2g", 0, 0, 0.2332], ["Ir", "1c", 0.5, 0.5, 0], ["Cu", "1d", 0.5, 0.5, 0.5]], "relaxed_in": "r²SCAN", "starting_structure": "a guess, made by putting other elements into a known structure and scaling its cell"}, "ground_state": {"method": "r²SCAN", "program": "dft", "energy_above_hull_meV_per_atom": 194, "magnetic_order": "none"}, "notes_on_the_results": {"notes": ["The parameters are for atoms at rest. Velocities are for the γ ray of 73 keV. The splitting has the sign of eQVzz, for the ground level's tabulated quadrupole moment Q of +751 mb (Stone, IAEA, INDC(NDS)-0833, 2021).", "By Löwdin's projections in the DFT code, Ir's d orbitals hold 8.29 electrons, and dxy + dx²−y² − (dxz + dyz)/2 − dz² is −0.10, with z along the axis of Vzz. These counts move charge from anions to cations, so they compare only between sites with like neighbours, and to about 0.03 electron. A positive imbalance makes Vzz more positive, but uneven p orbitals, which aren't counted, often outweigh it.", "The isomer shift is against Ir metal, from the density at the nucleus by a straight line that is fitted to the measured shifts of 7 sites. So few sites make the known error itself unsure, and five of them are complex ions, which we calculated in salts of our own choice."]}, "run_times": {"this_property": ["r²SCAN single point with electric field gradients (4 atoms, 11,638 k-points): 1.8 min on 4 vCPUs (Intel Xeon).", "r²SCAN single point with electric field gradients on a coarser k-mesh as a check (4 atoms, 4,624 k-points): 18 s on 4 vCPUs (Intel Xeon).", "r²SCAN single point (4 atoms, 2,560 k-points): 23 s on 4 vCPUs (AMD EPYC).", "Together these used 9.7 vCPU-minutes."]}}